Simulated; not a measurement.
{"formula": "NaCl", "space_group": "Fm-3m", "property": "the gap and the moments in a hybrid functional", "method": {"name": "a hybrid functional, starting from the crystal as relaxed in r²SCAN", "program": "dft", "settings": {"hybrid": "r2SCANh"}, "run_in": "r²SCANh", "as_run": ["The DFT code calculated the crystal as relaxed in r²SCAN, with no atom moved, in r²SCANh, which has 10% exact exchange at every range, with the rest of exchange and correlation from r²SCAN."], "in_general": "Bands and any moments are made self-consistent in the hybrid from the ground state's magnetic order, with atoms held and without spin–orbit coupling. The less a crystal screens, the more exact exchange it needs. In our tests against 125 nonmagnetic solids' measured gaps, HSE06 was mostly nearer where PBE0 gave under 5 eV, which averaged 0.5 too wide. PBE0 was nearer above. Beyond 6.5 eV both fell short. The DFT code gives the levels and the moments, and our own scripts find the band edges among them."}, "notes": ["The DFT code calculated the crystal as relaxed in r²SCAN, with no atom moved, in r²SCANh, which has 10% exact exchange at every range, with the rest of exchange and correlation from r²SCAN."], "structure": {"cell": {"a": 5.606}, "sites": [["Na", "4a", 0, 0, 0], ["Cl", "4b", 0.5, 0.5, 0.5]], "relaxed_in": "r²SCAN", "starting_structure": "a measured one from the Crystallography Open Database"}, "values": {"band_gap_by_r²SCANh_in_eV": 6.68}, "notes_on_the_results": {"notes": ["Band gap (r²SCANh): 6.68 eV, direct, at Γ. r²SCAN's own gap is 5.97 eV, and direct."]}, "run_times": {"this_calculation": ["r²SCANh single point with band energies (2 atoms, 5×5×5 k-mesh, bands at 1 k-point): 4 s on 16 vCPUs (Intel Xeon)."]}}